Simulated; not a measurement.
{"formula": "AgIn6Ga2", "space_group": "C2/m", "property": "orbital make-up of the electronic states", "method": {"name": "r²SCAN, with Löwdin's projections of the states", "program": "our DFT code", "known_error": "In our tests on 61 crystals, our DFT code and VASP agreed within 0.05 eV on a centre and 1 point on a share nine times in ten, but another choice of orbitals often changes a share by 10 to 60% of itself, and typically moves a centre by 0.1 eV, or by 0.3 for an early metal's d and 0.7 for a metal's p."}, "notes": ["Our DFT code projects the states on free atoms' orbitals, made orthogonal by Löwdin's method, and our own script averages over energy, so counts and shares are approximate.", "A shell's centre is the mean energy of the middle 80% of its filled states, over all its element's atoms, and its marks are the means around their 10% and 90% points. Its count includes its share of the bonds, so a formally empty shell has one too.", "Energies are from the Fermi level, and states are counted down to −12 eV, or −17 for In 5s, In 5p, Ga 4s and Ga 4p. A shell may have gaps between its marks, so its centre is a mean and needn't be a level. Weight in a distant band can pull a mark far out, and the centre too.", "Densities of states are of both spins, and are converged to about 5%, except beside narrow peaks and in dips. Those at the Fermi level are averaged over about 0.1 eV, so beside a steep edge they take in its tail.", "The rest of the states lies in shells that aren't named, such as most elements' outer s, or in no orbital, as between the atoms. Most metals' empty p shells aren't projected on, so their neighbours' counts and shares take in part of that weight.", "These states are calculated without spin–orbit coupling, which would split In 5p."], "values": {"filled_shells": {"Ag 4d": {"electrons_per_atom": 9.7, "centre_eV": -5.35, "lower_mark_eV": -6.1, "upper_mark_eV": -4.3}, "In 5s": {"electrons_per_atom": 1.3, "centre_eV": -4.6, "lower_mark_eV": -8.5, "upper_mark_eV": -1.1}, "In 5p": {"electrons_per_atom": 1.7, "centre_eV": -3.64, "lower_mark_eV": -8.2, "upper_mark_eV": -0.6}, "Ga 4s": {"electrons_per_atom": 1.3, "centre_eV": -5.69, "lower_mark_eV": -9.2, "upper_mark_eV": -1.3}, "Ga 4p": {"electrons_per_atom": 2.1, "centre_eV": -3.6, "lower_mark_eV": -7.6, "upper_mark_eV": -0.6}}, "states_at_the_fermi_level_per_eV_per_atom": 0.36, "mean_states_per_eV_per_atom_in_ranges_from_the_fermi_level": {"−1.5 to 0 eV": 0.41, "−0.3 to 0 eV": 0.37, "0 to 0.3 eV": 0.37, "0 to 1.5 eV": 0.41}, "shares_at_the_fermi_level_percent": {"In 5p": 51, "In 5s": 20, "Ga 4p": 17, "Ga 4s": 6, "Ag 4d": 2, "the rest": 4}, "states_at_the_fermi_level_per_eV_per_atom_of_its_element": {"Ag 4d": 0.053, "In 5s": 0.11, "In 5p": 0.28, "Ga 4s": 0.095, "Ga 4p": 0.28}}, "structure": {"cell": {"a": 10.167, "b": 6.542, "c": 6.574, "beta": 99.19}, "sites": [["Ag", "2a", 0, 0, 0], ["In", "4i", 0.3257, 0, 0.1244], ["In", "8j", 0.1004, 0.2625, 0.3406], ["Ga", "4i", 0.1607, 0, 0.7088]], "relaxed_in": "r²SCAN", "starting_structure": "a calculated one from the Alexandria database"}, "ground_state": {"method": "r²SCAN", "program": "our DFT code", "energy_above_hull_meV_per_atom": 83, "magnetic_order": "none"}, "notes_on_the_results": {"notes": ["Within 1.5 eV of the Fermi level the density of states, per eV and atom and averaged over about 0.1 eV, is highest (0.45) at +0.75 eV. Within 1.5 eV of the Fermi level it is lowest (0.36) at the Fermi level."]}, "run_times": {"this_property": ["Our DFT code, r²SCAN single point with density of states (9 atoms, 294 k-points, 1,440-point k-mesh for the density of states): 35 s on 16 vCPUs (AMD EPYC)."]}}